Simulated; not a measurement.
{"formula": "CuGaSe2", "space_group": "I-42d", "property": "point defect", "of": {"defect": "interstitial Ga"}, "method": {"name": "HSE06 supercell at one k-point, with the atoms relaxed from where r²SCAN left them after a search in PBEsol, and corrected for its size", "program": "VASP 6.6.1, with our DFT code for the band gap and the permittivities, and pydefect 0.10.1 for the correction", "known_error": "This sort of defect wasn't checked systematically, but donors' levels deeper than 0.1 eV were 0.3 eV from measured ones on average, and anion vacancies' 0.5 eV; those tests had no relaxation in the hybrid."}, "notes": ["Charges from +3 to −3 were calculated, in a supercell of 48 atoms whose images lie 10.5 Å apart. There, at one mean-value k-point, away from Γ, VASP relaxed 24 defect structures with PBEsol, and then, with r²SCAN, the best at each charge that the defect held. A relaxation stops, often at its first step in the second functional, once it is predicted to gain under 4 meV more in the first or 8 meV in the second, and that gain is counted. One that runs out of steps may have up to 50 meV left. The size correction (after Kumagai and Oba) uses a static permittivity of 11.7 to 12.5 by axis.", "Each charge's spin was chosen in PBEsol, at a k-point that splits degenerate levels, so a higher one may be the true one. Only its likeliest places were calculated, so a lower one may have been missed. Only the nearest neighbours are listed, so longer bonds may be left out.", "A shallow level's depth isn't the hybrid's own, since the model takes its mass and permittivity from the study in r²SCAN.", "The remaining notes are on the crystal's structure and ground state.", "r²SCAN puts Cu's and Ag's filled d levels too high, so such a compound's gap is typically 0.6 to 1.1 eV too narrow, and can close."], "caution": "Some of these results are doubtful; see the notes after them.", "values": {"host_band_gap_eV": 1.42, "stable_charges": [2, 1, 0], "transition_levels": [{"charges": "+2/+1", "above_valence_band_eV": 0.08, "below_conduction_band_eV": 1.34}, {"charges": "+1/0", "above_valence_band_eV": 1.41, "below_conduction_band_eV": 0.01, "kind": "shallow donor"}]}, "structure": {"cell": {"a": 5.608, "c": 11.099}, "sites": [["Cu", "4a", 0, 0, 0], ["Ga", "4b", 0, 0, 0.5], ["Se", "8d", 0.2464, 0.25, 0.125]], "relaxed_in": "r²SCAN", "starting_structure": "a measured one from the Crystallography Open Database"}, "ground_state": {"method": "r²SCAN", "program": "our DFT code", "energy_above_hull_meV_per_atom": 0, "magnetic_order": "none"}, "notes_on_the_results": {"notes": ["VASP then relaxed the perfect cell and eight of the defect's structures in HSE06, on the same lattice. The perfect cell's atoms moved by up to 0.03 Å, which gained 0.07 eV, and the defect's structures were given the same moves beforehand. The valence-band top is the perfect cell's highest level, moved by r²SCAN's step from its k-point to the true top. The gap of 1.42 eV is HSE06's by our DFT code on r²SCAN's structure, plus the 0.07 eV by which relaxing widened it at the cell's k-point.", "With r²SCAN, VASP also ran the states that are stable or nearly so in a larger supercell, of 128 atoms whose images lie 15.8 Å apart, but at a charge of +3, a carrier that was held in the first cell didn't stay localised there. So they all keep the first cell's energies, of which that state's is less sure than usual.", "As the Fermi level rises through the gap, the defect's charge goes from +2 to +1, then 0. (+2/+1) lies 0.08 eV above the valence-band top and 1.34 eV below the conduction-band bottom. (+1/0) is shallow: no deeper state of its electron was found, and a hydrogen-like model with a calculated band mass of 0.1 free-electron masses binds it by roughly 0.01 eV. No negative state was found to be stable in the gap (though the crossing (+1/−1) lies only 0.09 eV inside the conduction band).", "Counting from the valence-band top, the study from r²SCAN's energies, in HSE06's gap of 1.35 eV on r²SCAN's structure, has (+2/+1) at 0.18 eV; (+1/0) shallow, about 0.01 eV from the conduction-band bottom by a hydrogen-like model.", "At a charge of +2, with one unpaired electron, it has 2 Cu at 2.40 Å, 5 Se at 2.65 to 2.86 Å and 2 Ga at 2.78 Å. At a charge of +1, it has 2 Cu at 2.43 Å, 5 Se at 2.65 to 2.91 Å and 2 Ga at 2.67 to 2.70 Å.", "At a charge of −1 it can rearrange, but the best such structure that was found misses being stable by 0.19 eV where it comes nearest: it has 2 Se at 2.56 to 2.59 Å, 2 Cu at 2.69 to 2.79 Å and 2 Ga at 2.73 to 2.76 Å, and one Ga atom has moved 1.6 Å off its site.", "The defect's own relaxation in HSE06 gained 0.09 eV at +3, 0.05 eV at +2, 0.04 eV at +1, 0.11 eV at 0, 0.03 eV at −1, 0.06 eV at −2 and 0.02 eV at −3.", "At a charge of −3 at least one starting structure didn't settle, or rearranged the whole cell, and is left out. That near the valence-band top, and at so high a charge, (+2/+1) may not lie in the gap at all, given the error of the correction for the cell's size."]}, "run_times": {"this_property": ["Our DFT code, r²SCAN single point (8 atoms, 75 k-points): 12 s on 4 vCPUs (Intel Xeon).", "Our DFT code, HSE06 single point with band energies (8 atoms, 5×5×5 k-mesh, bands at 1 k-point): 2.5 min on 16 vCPUs (Intel Xeon).", "Our DFT code, r²SCAN single point with band energies (8 atoms, 5×5×5 k-mesh, bands at 4 k-points): 17 s on 4 vCPUs (Intel Xeon).", "Our DFT code, r²SCAN DFPT Γ-point phonons, permittivity and Born charges with their ground state (8 atoms, 245 k-points, 245-point k-mesh for the density and further k-points of its own for the field's response): 2.4 min on 16 vCPUs (Intel Xeon).", "pydefect, finite-size charge corrections, 40 runs: 2 to 4 s each on 4 vCPUs (AMD EPYC), summing to 98 s.", "Its runs, timed or not, include those on the perfect crystal, and the semilocal search for the defect's structures."]}}